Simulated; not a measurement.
{"formula": "Sc7BCl12", "space_group": "R3", "property": "lattice thermal conductivity", "of": {"temperature_K": 600}, "method": {"name": "the phonons' Boltzmann equation with three-phonon, four-phonon and isotope scattering but none by spins, and wave-like tunnelling between branches, on forces from r²SCAN", "program": "The DFT code, phono3py 4.13 and FourPhonon 1.3, with our own scripts for the force constants", "known_error": "In our test of r²SCAN near 300 K on 44 crystals that are bonded in three dimensions, it lay typically 13% above single crystals' measured values and 50% above polycrystals', and one in ten was off by a factor of 2. None of those was a metal or a magnet, or held hydrogen."}, "notes": ["The conductivity is a mean over directions, for the perfect lattice as it is at 0 K, whether or not that survives to this temperature.", "The forces are those of the antiferromagnetic state that was calculated, at 0 K. Heat that the spins carry is left out, and so is their scattering of phonons. That scattering would lower the lattice's part, above all where the spins are disordered. In our test at 300 K, MnF₂, MnO and MnTe, and NiO and Fe₂O₃ with a U, came out at 0.7 to 1.4 times their measured conductivities, but Cr₂O₃ at 3.4 times.", "The strongest bonds set the cubic forces' share, which says little of a loosely held atom.", "The carriers' medians are weighted by the heat that each mode carries, and that of the free path needn't be the product of the other two. These medians follow whichever modes still carry the heat, so more scattering can raise them.", "Branches are counted from the lowest at each wavevector.", "The phonons' mesh has 375 wavevectors, and a listed mode's share of the heat is that of all its equivalent wavevectors together. The modes nearest Γ also stand for the longer waves that the mesh misses, so their shares, and those of the lowest frequencies, depend on the mesh.", "Tunnelling between branches is in the conductivity, and is left out of the shares of the heat and of the medians.", "An element's sites are numbered in the order in which the structure lists them.", "The heat capacity and the diffusivity too are the vibrations' alone.", "Wavevectors q are in the reciprocal axes of the conventional cell. After ≡ comes the shortest equivalent one.", "The remaining notes are on the crystal's structure and ground state.", "r²SCAN can choose the wrong magnetic order, or give one to a crystal that really has none."], "caution": "Some of these results are doubtful; see the notes after them.", "structure": {"cell": {"a": 13.091, "c": 8.915}, "sites": [["Sc", "3a", 0, 0, 0], ["Sc", "9b", 0.0445, 0.164, 0.3705], ["Sc", "9b", 0.1608, 0.1173, 0.6695], ["B", "3a", 0, 0, 0.5155], ["Cl", "9b", 0.0243, 0.5869, 0.1785], ["Cl", "9b", 0.0512, 0.1839, 0.8521], ["Cl", "9b", 0.1063, 0.3575, 0.1896], ["Cl", "9b", 0.1734, 0.1251, 0.1809]], "relaxed_in": "r²SCAN", "starting_structure": "a measured one from the Crystallography Open Database"}, "values": {"conductivity_W_per_m_K": 1.1, "conductivity_by_axis_W_per_m_K": {"a": 1.1, "b": 1.1, "c": 1.3}, "isotopically_pure_conductivity_W_per_m_K": 1.2, "conductivity_in_100_nm_grains_W_per_m_K": 0.99, "conductivity_by_axis_within_one_100_nm_grain_W_per_m_K": {"a": 0.9, "b": 0.9, "c": 1.2}, "frequency_below_which_heat_is_carried_in_100_nm_grains_cm-1": {"50%": 48, "90%": 115}, "percent_of_heat_by_the_lowest_three_branches_in_100_nm_grains": 76, "lattice_thermal_diffusivity_mm2_per_s": 0.63, "isochoric_heat_capacity_MJ_per_m3_K": 1.83, "heat_carriers": {"median_free_path_nm": 14, "median_speed_km_per_s": 2.6, "median_lifetime_ps": 5.0, "percent_of_heat_capacity_that_carries_half_the_heat": 0.68}, "frequency_below_which_heat_is_carried_cm-1": {"50%": 45, "90%": 100}, "percent_of_heat_by_frequency_cm-1": {"0 to 20": 9, "20 to 40": 33, "40 to 60": 30, "60 to 80": 12, "80 to 100": 6, "100 to 120": 2, "120 to 140": 2, "140 to 160": 1, "over 160": 5}, "percent_of_heat_by_branch": {"1": 35, "2": 22, "3": 23, "4": 4, "5": 3, "6": 2, "7 to 60": 10}, "modes_that_carry_the_most_heat": [{"branch": 3, "at": "q = (1/5, 0, 0)", "equivalent_wavevectors": 6, "frequency_cm-1": 28, "speed_km_per_s": 4.6, "lifetime_ps": 12, "percent_of_heat": 6.2}, {"branch": 1, "at": "q = (1/5, 0, 0)", "equivalent_wavevectors": 6, "frequency_cm-1": 16, "speed_km_per_s": 2.9, "lifetime_ps": 26, "percent_of_heat": 5.6}, {"branch": 2, "at": "q = (1/5, 0, 0)", "equivalent_wavevectors": 6, "frequency_cm-1": 18, "speed_km_per_s": 3.1, "lifetime_ps": 16, "percent_of_heat": 3.7}, {"branch": 1, "at": "q = (1/5, 0, 1/5)", "equivalent_wavevectors": 6, "frequency_cm-1": 25, "speed_km_per_s": 2.6, "lifetime_ps": 17, "percent_of_heat": 3.3}, {"branch": 1, "at": "q = (0, 1/5, 1/5)", "equivalent_wavevectors": 6, "frequency_cm-1": 27, "speed_km_per_s": 2.8, "lifetime_ps": 15, "percent_of_heat": 3.2}, {"branch": 1, "at": "q = (1/5, 1/5, 0)", "equivalent_wavevectors": 6, "frequency_cm-1": 27, "speed_km_per_s": 2.6, "lifetime_ps": 17, "percent_of_heat": 2.4}, {"branch": 3, "at": "q = (0, 1/5, 1/5)", "equivalent_wavevectors": 6, "frequency_cm-1": 44, "speed_km_per_s": 4.3, "lifetime_ps": 4.6, "percent_of_heat": 2.4}, {"branch": 2, "at": "q = (1/5, 0, 1/5)", "equivalent_wavevectors": 6, "frequency_cm-1": 28, "speed_km_per_s": 2.8, "lifetime_ps": 9.3, "percent_of_heat": 2.1}], "heat_capacity_weighted_anharmonic_linewidth_percent_of_frequency": 4.0, "that_linewidth_without_four_phonon_scattering_percent": 2.5, "cubic_forces_at_classical_thermal_displacements_percent_of_harmonic": 28, "four_phonon_percent_of_heat_carrying_phonons_scattering": 9, "tunnelling_percent_of_conductivity": 21}, "ground_state": {"method": "r²SCAN", "program": "dft", "energy_above_hull_meV_per_atom": 0, "magnetic_order": "antiferromagnetic"}, "notes_on_the_results": {"notes": ["The force constants were fitted to the forces in 46 randomly displaced supercells, without the long-range forces of Born charges, which couldn't be calculated.", "The conductivity would be 8% higher without four-phonon scattering, and unchanged in the relaxation-time approximation.", "Our own correction for the longest sound waves, which phono3py's mesh samples poorly, gives 11% of the conductivity.", "The grains' walls are taken to scatter every phonon. The conductivity in grains includes 0.25 W/(m K) of tunnelling, which was calculated again with the walls' scattering added to the modes' widths. The values by axis within one grain include tunnelling.", "Tunnelling isn't calculated again for the mean values without four-phonon scattering and with one isotope of each element, but is held at 0.25 W/(m K).", "By the fitted force constants, the lowest optical mode at Γ is 90 cm⁻¹, with 95% of its kinetic energy on Cl (46% on Cl3 and 45% on Cl1); and the lowest mode of the waves that double the cell, at q = (0, 1/2, 1) ≡ (1/2, 1/2, 0), is 55 cm⁻¹, with 50% of its kinetic energy on Cl (18% on Cl4 and 16% on Cl2) and 48% on Sc (19% on Sc2 and 18% on Sc3). A mode can be low because its atoms are heavy, so these shares needn't show which atom is held most loosely.", "A separate calculation of its harmonic spectrum, by frozen waves, found no imaginary mode at its own wavevectors.", "The remaining notes are on the crystal's structure and ground state.", "The crystal's relaxation began in space group R-3 with 20 atoms in the primitive cell, and didn't keep that symmetry.", "Without a U, the gap in r²SCAN of a compound with moments on an open d shell can be several times too narrow."]}, "run_times": {"this_property": ["Drawing of randomly displaced supercells: 3 s on 4 vCPUs (AMD EPYC).", "r²SCAN single point, 50 runs (spin-polarised): from 2.2 min (160 atoms, 4 k-points) to 16 min (200 atoms, 12 k-points) on 16 vCPUs, summing to 5.5 h.", "r²SCAN single point, 2 runs (200 atoms, 18 k-points, spin-polarised): 9.0 to 10 min each on 32 vCPUs (AMD EPYC).", "PBEsol single point (40 atoms, 3×3×3 k-mesh, spin-polarised): 8 s on 16 vCPUs (AMD EPYC).", "PBEsol relaxation, 2 runs (40 atoms, spin-polarised): 32 s (108 k-points, 2 steps) and 55 s (54 k-points, 8 steps) on 16 vCPUs (AMD EPYC).", "PBEsol single point with band energies (40 atoms, 108 k-points, bands at 46 k-points, spin-polarised): 79 s on 16 vCPUs (AMD EPYC).", "phono3py and FourPhonon, phonon Boltzmann transport with three-phonon scattering and randomly sampled four-phonon processes, after a fit of force constants to given forces (20 atoms, 375 three-phonon q-points): 5.6 min on 16 vCPUs (AMD EPYC).", "Together these used 101 vCPU-hours."]}}